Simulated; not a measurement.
{"formula": "La8Ga2Ti2O19", "space_group": "Pm", "property": "elastic stiffness", "method": {"name": "r²SCAN, from the stresses under small strains with the atoms relaxed, at 0 K", "program": "dft", "known_error": "In our tests of r²SCAN on semiconductors and insulators without moments, the bulk modulus was typically 6% from the measured one (167 crystals), and the shear modulus 4%, mostly too high (57)."}, "notes": ["The remaining notes are on the crystal's structure and ground state.", "In a wide-gap oxide of Ti, V, Nb, Ta, Mo or W, the gap in r²SCAN is typically 0 to 15% below the measured edge of absorption, by our tests."], "caution": "Some of these results are doubtful; see the notes after them.", "structure": {"cell": {"a": 11.141, "b": 3.933, "c": 11.288, "beta": 90.16}, "sites": [["La", "1a", 0, 0, 0], ["La", "1a", 0.0433, 0, 0.6577], ["La", "1a", 0.4948, 0, 0.9243], ["La", "1a", 0.5369, 0, 0.2776], ["La", "1b", 0.2816, 0.5, 0.131], ["La", "1b", 0.321, 0.5, 0.5148], ["La", "1b", 0.7726, 0.5, 0.7821], ["La", "1b", 0.8039, 0.5, 0.4324], ["Ga", "1a", 0.0859, 0, 0.3415], ["Ga", "1b", 0.2056, 0.5, 0.845], ["Ti", "1a", 0.5993, 0, 0.5924], ["Ti", "1b", 0.7045, 0.5, 0.0865], ["O", "1a", 0.1405, 0, 0.1951], ["O", "1a", 0.1556, 0, 0.8406], ["O", "1a", 0.1865, 0, 0.4658], ["O", "1a", 0.3999, 0, 0.113], ["O", "1a", 0.4411, 0, 0.5583], ["O", "1a", 0.637, 0, 0.7518], ["O", "1a", 0.6613, 0, 0.0925], ["O", "1a", 0.6822, 0, 0.4478], ["O", "1a", 0.8955, 0, 0.8174], ["O", "1a", 0.9332, 0, 0.3822], ["O", "1b", 0.1173, 0.5, 0.9941], ["O", "1b", 0.1847, 0.5, 0.6765], ["O", "1b", 0.3598, 0.5, 0.9086], ["O", "1b", 0.3992, 0.5, 0.3207], ["O", "1b", 0.6193, 0.5, 0.9433], ["O", "1b", 0.6377, 0.5, 0.5937], ["O", "1b", 0.6674, 0.5, 0.2517], ["O", "1b", 0.8574, 0.5, 0.041], ["O", "1b", 0.9134, 0.5, 0.6138]], "relaxed_in": "r²SCAN", "starting_structure": "a calculated one from the Materials Project"}, "values": {"bulk_modulus_GPa": null, "shear_modulus_GPa": null, "young_modulus_GPa": null, "poisson_ratio": null, "elastically_stable": null, "elastic_constants_GPa": null, "density_g_per_cm3": 5.54}, "ground_state": {"method": "r²SCAN", "program": "dft", "energy_above_hull_meV_per_atom": 52, "magnetic_order": "none"}, "notes_on_the_results": {"notes": ["Two cells with opposite strains lie on average 0.05 meV per atom lower than they would if their stress were linear in the strain, so the stresses give no reliable elastic constants. That happens where the structure is a shallow saddle at 0 K, so that a small strain of either sign tips its atoms off their places.", "A linear fit to the stresses all the same gives, in GPa, C₁₁ = 185, C₁₂ = 92.6, C₁₃ = 85.4, C₂₂ = 191, C₂₃ = 91.5, C₃₃ = 143, C₄₄ = 49.4, C₅₅ = 50.1, C₆₆ = 47.4, C₁₅ = −1.1, C₂₅ = 0.9, C₃₅ = −0.9, C₄₆ = 3.2 (atoms relaxed under strains of about 1%, x along a and y in the plane of a and b). Hill's mean of those gives a bulk modulus of 116 GPa and a shear modulus of 45.5 GPa. These numbers may be far off, and don't count as results."]}, "run_times": {"this_property": ["r²SCAN relaxation in a fixed cell for the elastic constants, 9 runs (31 atoms, 40 k-points): from 29 s (5 steps) to 3.8 min (8 steps) on 16 vCPUs, summing to 11 min."]}}